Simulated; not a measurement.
{"formula": "Gd2Zn(SO4)2(TeO3)2", "space_group": "P-1", "property": "surface energy and band edges", "of": {"face": "(0 1 0)", "termination": "O, with O at 0.20 Å and OTe at 1.19 Å beneath it as cut"}, "method": {"name": "r²SCAN on a slab, with HSE06 for the band edges that are marked so", "program": "dft", "known_error": "Magnets with a gap are untested, and on ten faces of other crystals ionisation energies were on average 0.8 eV too low in r²SCAN and 0.4 eV off in HSE06, and up to 1.7 and 1.1 too low."}, "notes": ["The slab was started in the crystal's magnetic order, and no other was tried at the face.", "The band edges are the crystal's own, and leave out the face's states in the gap.", "The moments are sizes, for each element's outermost atoms, however deep those lie. Each is within a sphere whose radius is about 0.4 of its atom's shortest bond, so a change in that bond at the face changes the value by that alone.", "The cut breaks 4.9 Gd–O (2.35 Å) bonds per nm², for the two new faces together.", "The slab's atoms weren't shaken in DFT, so any distortion that orders the orbitals at the face may have been missed. In our tests with a U on six faces whose ions have a choice of orbitals, shaking lowered two surface energies, by 12 and 23%.", "The slab is bare and stoichiometric. A learned potential (PET-OMat, with Tb for Gd) chose its cut and starting positions, from which r²SCAN relaxed it, with its middle held. A reconstruction may have been missed.", "The remaining notes are on the crystal's structure and ground state.", "The gap in r²SCAN is typically 20 to 30% too narrow, by our tests.", "With spin–orbit coupling a gap in r²SCAN is usually too narrow, so it needn't be nearer the real one than the gap without.", "r²SCAN can choose the wrong magnetic order, or give one to a crystal that really has none."], "caution": "The crystal's structure or ground state is in some doubt; see the notes after the results.", "values": {"surface_energy_J_per_m2": 0.36, "ionisation_energy_eV": 7.46, "electron_affinity_eV": 3.11, "ionisation_energy_hse06_eV": 8.39, "electron_affinity_hse06_eV": 2.6, "gap_at_face_eV": 4.24, "empty_surface_states_below_conduction_bottom_eV": 0.11, "tensile_surface_stress_averaged_over_directions_N_per_m": 0.2, "outer_atoms_move_out_from_slab_middle_A": {"O": -0.14}, "moment_within_spheres_of_topmost_atoms_μB": {"Gd": 6.85}, "their_moment_within_spheres_in_the_crystal_μB": {"Gd": 6.87}}, "structure": {"cell": {"a": 5.286, "b": 7.879, "c": 8.147, "alpha": 64.13, "beta": 73.21, "gamma": 85.59}, "sites": [["Gd", "2i", 0.0813, 0.2516, 0.5167], ["Zn", "1a", 0, 0, 0], ["Te", "2i", 0.4837, 0.7293, 0.1587], ["S", "2i", 0.2363, 0.7526, 0.7522], ["O", "2i", 0.1057, 0.5912, 0.7567], ["O", "2i", 0.1281, 0.7721, 0.9303], ["O", "2i", 0.1798, 0.9218, 0.589], ["O", "2i", 0.2503, 0.924, 0.1638], ["O", "2i", 0.253, 0.5627, 0.3921], ["O", "2i", 0.2801, 0.1923, 0.7512], ["O", "2i", 0.4764, 0.2688, 0.281]], "relaxed_in": "r²SCAN", "starting_structure": "a calculated one from the Materials Project", "slab": {"atoms": 63, "thickness_A": 21.2, "surface_cell": {"a": 5.29, "b": 8.15, "gamma": 106.8}}}, "ground_state": {"method": "r²SCAN", "program": "dft", "energy_above_hull_meV_per_atom": 0, "magnetic_order": "ferromagnetic", "kind_of_order_is_decided_in_this_method": false}, "notes_on_the_results": {"notes": ["The values leave out spin–orbit coupling, which takes the crystal's gap from 4.35 to 4.20 eV, and can move both band edges.", "The remaining notes are on the crystal's structure and ground state.", "The magnetic order is undecided, since the lowest states are too close to rank with confidence."]}, "run_times": {"this_property": ["The learned potential PET-OMat, first guess at the structure, which DFT may not use (21 atoms): 20 s on 4 vCPUs (Intel Xeon).", "The learned potential PET-OMat, screening and relaxations of candidate slabs, 3 runs (at most 96 atoms): from 2.0 min (1 face) to 13 min (14 faces) on 16 vCPUs (AMD EPYC), summing to 19 min.", "r²SCAN relaxation in a fixed cell, 8 runs (spin-polarised, cell with vacuum): from 1.8 min (63 atoms, 8 k-points, 7 steps) to 4.7 min (84 atoms, 6 k-points, 7 steps) on 16 vCPUs (Intel Xeon), summing to 23 min.", "r²SCAN single point, 16 runs (spin-polarised): from 9 s (21 atoms, 48 k-points) to 2.9 min (126 atoms, 6 k-points, cell with vacuum) on 16 vCPUs, summing to 17 min.", "r²SCAN single point with band energies, 6 runs (spin-polarised): from 14 s (21 atoms, 24 k-points, bands at 1 k-point) to 7.5 min (126 atoms, 6 k-points, bands at 17 k-points, cell with vacuum) on 16 vCPUs (Intel Xeon), summing to 16 min.", "HSE06 single point with band energies (21 atoms, 24 k-points, bands at 2 k-points, spin-polarised): 84 s on 16 vCPUs (Intel Xeon).", "HSE06 single point, 4 runs (spin-polarised, cell with vacuum): from 2.5 min (42 atoms, 6 k-points) to 14 min (84 atoms, 4 k-points) on 16 vCPUs (Intel Xeon), summing to 23 min.", "Together these used 27 vCPU-hours.", "These runs were for 4 cuts of its faces together."]}}